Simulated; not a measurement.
{"formula": "Ca2AuO2Cl", "space_group": "R-3m", "property": "orbital make-up of the electronic states", "method": {"name": "r²SCAN, with Löwdin's projections of the states", "program": "our DFT code", "known_error": "In our tests on 61 crystals, our DFT code and VASP agreed within 0.05 eV on a centre and 1 point on a share nine times in ten, but another choice of orbitals often changes a share by 10 to 60% of itself, and typically moves a centre by 0.1 eV, or by 0.3 for an early metal's d and 0.7 for a metal's p."}, "notes": ["Our DFT code projects the states on free atoms' orbitals, made orthogonal by Löwdin's method, and our own script averages over energy, so counts and shares are approximate.", "A shell's centre is the mean energy of the middle 80% of its filled states, over all its element's atoms, and its marks are the means around their 10% and 90% points. Its count includes its share of the bonds, so a formally empty shell has one too.", "What a shell has below the lowest energy that is counted, as in the 2s bands of N, O and F, is left out, so its count can be short.", "Energies are from the valence-band top, and states are counted down to −12 eV. A shell may have gaps between its marks, so its centre is a mean and needn't be a level. Weight in a distant band can pull a mark far out, and the centre too.", "The shares of the highest filled and the lowest empty state are means over any states that are degenerate with them. Those within 0.3 eV can differ, since a flatter band nearby can outweigh that state.", "The empty d shell of Ca is projected on for the shares, and not for the counts.", "The d shell of Ca is wide enough to take in part of the neighbours' states, so its weight in the filled states can be too high.", "These states are calculated without spin–orbit coupling, which would split Au 5d.", "The remaining notes are on the crystal's structure and ground state.", "In our tests on compounds of Rh, Ir, Pd, Pt or Au with oxygen or a halogen, the gap in r²SCAN was typically 30 to 50% narrower than HSE06's, which may itself be too wide.", "With spin–orbit coupling a gap in r²SCAN is usually too narrow, so it needn't be nearer the real one than the gap without."], "caution": "Some of these results are doubtful; see the notes after them.", "values": {"filled_shells": {"Au 5d": {"electrons_per_atom": 9.4, "centre_eV": -2.09, "lower_mark_eV": -4.0, "upper_mark_eV": -0.2}, "O 2p": {"electrons_per_atom": 5.3, "centre_eV": -2.19, "lower_mark_eV": -4.4, "upper_mark_eV": -0.2}, "Cl 3p": {"electrons_per_atom": 5.8, "centre_eV": -3.37, "lower_mark_eV": -4.1, "upper_mark_eV": -2.5}}, "shares_within_0.3_eV_of_the_valence_band_top_percent": {"O 2p": 46, "Au 5d": 43, "Ca 3d": 5, "Cl 3p": 1, "the rest": 6}, "shares_within_0.3_eV_of_the_conduction_band_bottom_percent": {"Ca 3d": 36, "O 2p": 7, "Au 5d": 2, "Cl 3p": 2, "the rest": 53}, "shares_of_the_highest_filled_state_percent": {"O 2p": 54, "Au 5d": 41, "Ca 3d": 4, "the rest": 1}, "shares_of_the_lowest_empty_state_percent": {"Ca 3d": 41, "O 2p": 6, "the rest": 53}}, "structure": {"cell": {"a": 3.757, "c": 27.787}, "sites": [["Ca", "6c", 0, 0, 0.2404], ["Au", "3a", 0, 0, 0], ["O", "6c", 0, 0, 0.0725], ["Cl", "3b", 0, 0, 0.5]], "relaxed_in": "r²SCAN", "starting_structure": "a calculated one, made by putting other elements into a structure from the Materials Project or the Crystallography Open Database and relaxing it with the learned potential PET-OMat"}, "ground_state": {"method": "r²SCAN", "program": "our DFT code", "energy_above_hull_meV_per_atom": 0, "magnetic_order": "none"}, "notes_on_the_results": {"notes": ["The rest of the states lies in shells that aren't named, such as most elements' outer s, or in no orbital, as between the atoms. At the conduction-band bottom it is so large that the named shells are a poor description. Most metals' empty p shells aren't projected on, so their neighbours' counts and shares take in part of that weight."]}, "run_times": {"this_property": ["Our DFT code, r²SCAN single point with density of states, 2 runs (6 atoms, 8×8×8 k-mesh, 17×17×17 k-mesh for the density of states): 15 to 17 s each on 16 vCPUs (Intel Xeon).", "Of these, the runs added for the analysis of the shells (methods run: r²SCAN) used 4.5 vCPU-minutes.", "Of these, the runs added for the analysis of the band edges (methods run: r²SCAN) used 4.0 vCPU-minutes.", "A calculation may also rest on runs that weren't added for it."]}}